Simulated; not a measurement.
{"material": "amorphous SiO₂/largely crystalline HfO₂ with an oxide layer of 75% V and 25% Ta", "family": "dipole layers between amorphous silica and largely crystalline hafnia", "design": {"dopant": "Ta", "codopant": "V", "share": 75}, "added_cations_1e14_per_cm2": {"Ta": 1.81, "V": 5.44}, "method": "Learned potentials made this structure. NEP89 quenched the two films, and PET-MAD relaxed them, and then, with every mass set to 25 u, melted the middle of the stack at 5000 K, held it at 3200 K for 4.5 ps, cooled it to 1400 K in 9 ps and then to 100 K, and relaxed it. r²SCAN at 500 eV (PAW, Γ point, dipole correction) then relaxed it for up to 12 steps, towards 0.12 eV/Å. Atoms tagged 0 stayed where the potentials put them, and those tagged 2 moved as one body. The undoped stacks' and crystalline oxides' values were calculated beforehand in the DFT code, with the same PAW files. A threshold shift is the vacuum step of a blank, which is the same stack with a layer of HfO₂, less this stack's.", "check_against_measurements": "This method missed its check: for six elements, differences between mean shifts were 0.32 V off, where 0.25 was allowed and predicting no change gives 0.44. That supports a large change's direction, and not its size. The other quantities are unchecked. No measured shift was compared for V.", "limits": "There is no silicon channel, gate metal or fixed charge, and the layer was put at the interface by hand. The potentials have no explicit long-range electrostatics. PET-MAD's energies favour large dipoles more than r²SCAN's do, so it probably exaggerates differences between layers. The slab's free faces can set its gap. The melt's height is fixed by an assumed volume for each oxide, which the added thickness mostly repeats.", "note": "This is one small glass. Its step scatters from glass to glass by 0.6 to 1.2 V, depending on the layer, so only the mean of many is a prediction. A state's shares are as the DFT code divides it among the atoms, and another division would give other shares.", "zero_of_the_shifts": "The blank only adds HfO₂ to HfO₂, which should shift nothing, yet its vacuum step lies 0.26 ± 0.05 V from that of the stack with no layer, for an unknown cause. So the zero of these shifts is unsure by about that much, and those from the blank were mostly more negative than the measured ones.", "threshold_shift_of_all_cells_V": {"mean": -0.383, "standard_error": 0.068, "cells": 124, "mean_from_the_stack_with_no_layer": -0.123}, "r2SCAN": {"vacuum_step_hafnia_less_silica_eV": -1.714, "slab_gap_eV": 1.626, "highest_filled_state_shares": {"O": 0.95, "Si": 0.03, "Hf": 0.0, "V": 0.01, "Ta": 0.01}, "lowest_empty_state_shares": {"O": 0.24, "Si": 0.0, "Hf": 0.03, "V": 0.73, "Ta": 0.0}, "threshold_shift_V": -0.147, "largest_force_left_eV_per_angstrom": 0.085, "dopants": {"Ta": {"effective_coordination_number": 4.55, "oxygen_bond_angstrom": 1.904, "share_of_its_oxygens_on_Si": 0.1, "share_of_its_oxygens_on_Hf": 0.4}, "V": {"effective_coordination_number": 4.16, "oxygen_bond_angstrom": 1.753, "share_of_its_oxygens_on_Si": 0.19, "share_of_its_oxygens_on_Hf": 0.54}}, "Si_O_Si_bridges": 45, "oxygens_on_one_Si": 6, "O_O_bonds": 0}, "structure_from_the_learned_potentials": {"cell_angstrom": [10.5, 10.5, 30.0], "elements": "O O O O Si O Si O O O O O Si O O Si Si Si O Si Si O O O Si O Si O O Si O O O Si O O O O O Si Si O O Si O O O O O Si Si O O O O O O Si Si O Si O O O Si Si O O Si O O Si O Hf Hf O O O O O O O O O O O O Hf O O Hf Hf O O O Hf Hf O O Hf O Hf Hf O Hf Hf Hf Hf O O Hf O Hf O O O O O O O O O O Hf O O O O Hf Hf Hf Hf O O O O Hf O Hf O O Hf O O O O O O V O O O O O O O O O V V O O Ta O O V V O Ta V O O", "tags": "0100111100100001010001101111000100100000111011001000101111110001101011012121122222111221122212221112111211211122221211112111212221121222222121111111111111111111111111111111", "positions_angstrom": [[7.958, 3.794, 7.725], [6.228, 9.166, 10.172], [5.118, 6.359, 5.424], [9.864, 5.05, 6.174], [2.914, 9.676, 9.706], [0.802, 2.846, 9.813], [3.586, 4.355, 10.966], [6.758, 0.176, 12.537], [9.252, 0.925, 7.876], [0.346, 1.408, 5.743], [5.026, 3.956, 11.67], [6.62, 9.999, 7.738], [1.799, 3.466, 8.687], [5.679, 4.941, 7.513], [5.818, 0.955, 5.566], [9.993, 5.918, 12.258], [1.825, 1.175, 6.42], [7.234, 9.795, 11.274], [1.164, 7.209, 6.631], [4.845, 2.131, 6.116], [5.746, 4.946, 5.881], [6.49, 3.802, 9.742], [6.226, 1.844, 14.555], [1.703, 10.051, 6.426], [0.831, 1.378, 10.528], [2.57, 6.824, 18.69], [6.947, 7.032, 11.223], [5.412, 7.313, 11.577], [5.318, 7.782, 7.754], [0.31, 5.913, 7.205], [3.46, 8.271, 6.08], [2.556, 4.093, 12.184], [8.858, 8.914, 8.905], [5.643, 9.071, 8.688], [3.148, 8.581, 10.905], [2.117, 8.838, 8.505], [7.311, 4.863, 5.416], [4.976, 3.59, 5.364], [1.847, 2.175, 7.708], [2.095, 8.552, 6.906], [8.981, 7.308, 9.419], [10.407, 1.81, 11.825], [8.109, 0.347, 10.39], [9.296, 1.217, 6.246], [7.203, 5.515, 11.79], [3.198, 3.673, 9.519], [4.357, 10.012, 9.005], [9.771, 6.56, 8.231], [3.76, 2.233, 16.048], [6.4, 3.652, 8.197], [5.002, 7.804, 6.154], [8.697, 2.614, 5.67], [9.603, 6.68, 10.83], [8.28, 0.032, 5.697], [9.589, 6.791, 13.6], [7.673, 2.945, 11.779], [3.539, 5.94, 10.542], [9.129, 10.473, 9.178], [7.364, 0.832, 13.912], [9.676, 4.304, 12.519], [6.719, 10.214, 6.101], [3.318, 1.574, 5.843], [5.481, 2.404, 7.626], [0.07, 0.138, 9.838], [9.174, 2.728, 12.424], [8.514, 4.124, 6.228], [2.318, 0.572, 10.409], [6.064, 8.851, 5.476], [6.609, 4.06, 11.31], [7.406, 6.905, 9.636], [1.253, 4.799, 7.938], [3.824, 7.229, 11.467], [6.296, 2.446, 22.812], [8.836, 9.688, 16.532], [7.76, 2.443, 24.205], [10.142, 7.63, 21.009], [10.165, 4.21, 20.896], [1.042, 5.946, 22.815], [1.043, 9.45, 22.812], [1.045, 2.449, 22.822], [9.018, 9.459, 22.614], [3.807, 7.7, 24.571], [7.7, 7.759, 20.414], [2.252, 2.212, 18.893], [4.662, 10.236, 14.989], [6.613, 4.191, 24.634], [3.77, 9.46, 22.616], [3.605, 2.45, 20.437], [0.209, 6.086, 19.172], [3.805, 4.198, 24.582], [5.183, 7.694, 23.105], [7.765, 5.943, 24.204], [9.531, 7.558, 16.607], [1.368, 7.699, 24.624], [9.021, 2.447, 22.623], [5.177, 0.696, 23.104], [6.189, 4.382, 19.067], [2.171, 7.659, 20.925], [10.302, 0.483, 17.566], [10.427, 0.699, 23.107], [4.759, 7.716, 21.052], [3.709, 6.045, 20.473], [8.912, 9.446, 20.464], [6.618, 7.694, 24.63], [3.782, 9.488, 20.514], [6.333, 0.728, 19.22], [7.765, 9.448, 24.201], [1.115, 0.518, 19.319], [10.283, 0.527, 20.932], [10.316, 2.325, 19.233], [2.515, 5.946, 24.201], [6.292, 9.445, 22.815], [2.514, 2.447, 24.209], [9.053, 4.198, 24.578], [7.647, 4.17, 20.58], [1.361, 0.696, 24.633], [2.522, 0.668, 20.812], [10.019, 3.49, 17.085], [7.685, 5.878, 18.724], [2.467, 4.34, 20.288], [9.052, 0.695, 24.579], [5.21, 2.475, 19.188], [2.175, 4.343, 17.318], [6.595, 7.74, 18.718], [6.61, 0.696, 24.63], [3.687, 6.25, 16.351], [3.803, 0.699, 24.578], [1.364, 4.2, 24.636], [10.43, 7.699, 23.102], [8.809, 2.513, 20.569], [8.928, 5.911, 20.401], [10.429, 4.196, 23.11], [5.651, 7.724, 14.532], [9.02, 5.949, 22.618], [9.057, 7.7, 24.571], [3.772, 5.944, 22.618], [2.514, 9.451, 24.199], [3.77, 2.451, 22.623], [5.177, 4.192, 23.109], [4.933, 4.352, 20.863], [6.294, 5.942, 22.819], [1.029, 3.982, 18.91], [5.377, 4.237, 17.156], [4.991, 0.702, 20.925], [8.704, 1.72, 13.653], [7.404, 9.989, 14.93], [8.452, 1.288, 16.265], [7.08, 8.311, 16.774], [2.333, 5.52, 13.379], [7.772, 8.337, 11.842], [7.97, 9.727, 18.603], [5.874, 0.749, 17.133], [7.725, 0.716, 20.708], [10.152, 9.362, 14.952], [4.532, 8.545, 16.928], [7.823, 2.359, 18.64], [1.096, 6.043, 12.188], [1.767, 8.066, 16.189], [5.091, 1.206, 15.728], [3.098, 7.574, 17.109], [1.32, 5.958, 14.693], [5.178, 6.202, 19.02], [3.71, 4.2, 16.292], [3.346, 6.886, 13.008], [0.029, 9.051, 19.165], [9.286, 2.067, 17.499], [1.07, 7.677, 19.615], [3.481, 4.513, 14.476], [0.055, 7.558, 15.122], [5.819, 8.856, 15.587], [2.416, 9.359, 18.963], [5.407, 9.392, 19.219]]}, "structure_after_r2SCAN": {"cell_angstrom": [10.5, 10.5, 30.0], "elements": "O O O O Si O Si O O O O O Si O O Si Si Si O Si Si O O O Si O Si O O Si O O O Si O O O O O Si Si O O Si O O O O O Si Si O O O O O O Si Si O Si O O O Si Si O O Si O O Si O Hf Hf O O O O O O O O O O O O Hf O O Hf Hf O O O Hf Hf O O Hf O Hf Hf O Hf Hf Hf Hf O O Hf O Hf O O O O O O O O O O Hf O O O O Hf Hf Hf Hf O O O O Hf O Hf O O Hf O O O O O O V O O O O O O O O O V V O O Ta O O V V O Ta V O O", "tags": "0100111100100001010001101111000100100000111011001000101111110001101011012121122222111221122212221112111211211122221211112111212221121222222121111111111111111111111111111111", "positions_angstrom": [[7.958, 3.794, 7.725], [6.231, 9.157, 10.168], [5.118, 6.359, 5.424], [9.864, 5.05, 6.174], [2.921, 9.666, 9.706], [0.809, 2.839, 9.812], [3.602, 4.338, 10.937], [6.757, 0.184, 12.492], [9.252, 0.925, 7.876], [0.346, 1.408, 5.743], [5.031, 3.951, 11.662], [6.62, 9.999, 7.738], [1.799, 3.466, 8.687], [5.679, 4.941, 7.513], [5.818, 0.955, 5.566], [10.02, 5.888, 12.208], [1.825, 1.175, 6.42], [7.248, 9.787, 11.25], [1.164, 7.209, 6.631], [4.845, 2.131, 6.116], [5.746, 4.946, 5.881], [6.492, 3.798, 9.74], [6.255, 1.821, 14.496], [1.703, 10.051, 6.426], [0.854, 1.362, 10.51], [2.691, 6.722, 18.549], [6.96, 7.024, 11.219], [5.426, 7.302, 11.579], [5.318, 7.782, 7.754], [0.31, 5.913, 7.205], [3.46, 8.271, 6.08], [2.534, 4.053, 12.119], [8.858, 8.914, 8.905], [5.643, 9.071, 8.688], [3.163, 8.569, 10.9], [2.117, 8.838, 8.505], [7.311, 4.863, 5.416], [4.976, 3.59, 5.364], [1.847, 2.175, 7.708], [2.095, 8.552, 6.906], [8.98, 7.308, 9.408], [10.433, 1.775, 11.809], [8.13, 0.342, 10.38], [9.296, 1.217, 6.246], [7.215, 5.506, 11.784], [3.212, 3.667, 9.492], [4.357, 10.012, 9.005], [9.771, 6.56, 8.231], [3.774, 2.14, 15.898], [6.4, 3.652, 8.197], [5.002, 7.804, 6.154], [8.697, 2.614, 5.67], [9.605, 6.681, 10.814], [8.28, 0.032, 5.697], [9.595, 6.722, 13.562], [7.693, 2.94, 11.756], [3.557, 5.929, 10.538], [9.146, 10.469, 9.168], [7.397, 0.811, 13.856], [9.722, 4.272, 12.458], [6.719, 10.214, 6.101], [3.318, 1.574, 5.843], [5.481, 2.404, 7.626], [0.095, 0.13, 9.809], [9.2, 2.708, 12.377], [8.514, 4.124, 6.228], [2.332, 0.56, 10.415], [6.064, 8.851, 5.476], [6.617, 4.055, 11.305], [7.41, 6.898, 9.63], [1.253, 4.799, 7.938], [3.841, 7.219, 11.464], [6.399, 2.366, 22.642], [8.88, 9.639, 16.404], [7.863, 2.364, 24.034], [10.257, 7.563, 20.843], [10.274, 4.138, 20.725], [1.145, 5.867, 22.645], [1.146, 9.371, 22.642], [1.148, 2.37, 22.651], [9.121, 9.38, 22.444], [3.91, 7.62, 24.401], [7.812, 7.684, 20.253], [2.337, 2.133, 18.74], [4.72, 10.144, 14.816], [6.716, 4.112, 24.464], [3.873, 9.381, 22.445], [3.703, 2.369, 20.273], [0.327, 6.023, 19.014], [3.908, 4.118, 24.411], [5.286, 7.615, 22.935], [7.868, 5.863, 24.033], [9.559, 7.512, 16.534], [1.471, 7.619, 24.454], [9.124, 2.367, 22.452], [5.28, 0.617, 22.934], [6.307, 4.282, 18.896], [2.271, 7.575, 20.786], [10.376, 0.433, 17.397], [10.53, 0.62, 22.936], [4.874, 7.624, 20.87], [3.82, 5.943, 20.31], [9.0, 9.38, 20.303], [6.721, 7.614, 24.46], [3.881, 9.396, 20.348], [6.424, 0.645, 19.067], [7.868, 9.368, 24.03], [1.199, 0.44, 19.152], [10.381, 0.465, 20.759], [10.406, 2.259, 19.062], [2.618, 5.867, 24.03], [6.395, 9.366, 22.645], [2.616, 2.368, 24.039], [9.156, 4.118, 24.408], [7.753, 4.103, 20.428], [1.464, 0.617, 24.463], [2.621, 0.571, 20.623], [10.105, 3.441, 16.927], [7.797, 5.8, 18.564], [2.573, 4.252, 20.133], [9.155, 0.616, 24.409], [5.305, 2.395, 19.032], [2.303, 4.256, 17.18], [6.672, 7.632, 18.586], [6.713, 0.617, 24.46], [3.775, 6.162, 16.221], [3.906, 0.62, 24.407], [1.467, 4.121, 24.466], [10.533, 7.62, 22.932], [8.902, 2.446, 20.406], [9.042, 5.838, 20.228], [10.532, 4.116, 22.94], [5.744, 7.613, 14.449], [9.123, 5.869, 22.448], [9.16, 7.621, 24.401], [3.875, 5.864, 22.448], [2.617, 9.371, 24.029], [3.873, 2.372, 22.453], [5.28, 4.113, 22.939], [5.037, 4.262, 20.7], [6.397, 5.862, 22.649], [1.139, 3.908, 18.754], [5.492, 4.133, 16.976], [5.082, 0.621, 20.76], [8.734, 1.698, 13.605], [7.456, 9.946, 14.832], [8.496, 1.242, 16.142], [7.113, 8.268, 16.67], [2.353, 5.474, 13.311], [7.786, 8.336, 11.83], [8.065, 9.701, 18.465], [5.893, 0.642, 16.997], [7.816, 0.659, 20.566], [10.198, 9.28, 14.842], [4.566, 8.488, 16.779], [7.908, 2.316, 18.488], [1.122, 6.046, 12.128], [1.798, 7.965, 16.092], [5.1, 1.116, 15.598], [3.165, 7.482, 16.97], [1.338, 5.83, 14.635], [5.287, 6.089, 18.851], [3.82, 4.12, 16.129], [3.348, 6.876, 13.002], [0.106, 8.982, 19.005], [9.374, 2.018, 17.344], [1.18, 7.616, 19.473], [3.574, 4.458, 14.332], [0.091, 7.482, 15.059], [5.859, 8.791, 15.466], [2.479, 9.221, 18.823], [5.502, 9.311, 19.066]]}, "run_times": ["melt and quench of 2 cells with the learned potential PET-MAD, 64 runs (172 atoms): 4,335 to 5,712 s each on 4 vCPUs (AMD EPYC).", "r²SCAN relaxation, 128 runs (172 atoms): 114 to 1,247 s each on 16 vCPUs (AMD EPYC, Intel Xeon).", "HSE06 single point, 4 runs (172 atoms): 740 to 2,369 s each on 16 vCPUs (AMD EPYC, Intel Xeon)."]}